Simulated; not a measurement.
{"formula": "Li6Si2O7", "space_group": "P-42_1m", "property": "large polarons", "method": {"name": "r²SCAN, by Fröhlich's model and Feynman's solution of it, from the band masses, the Born charges and the vibrations at Γ", "program": "dft", "known_error": "In our tests on six simple semiconductors and halides, the electrons' coupling lay within 20% of the value that follows from measurements in five (listed by Devreese, arXiv:cond-mat/0004497) and was half of it in CuCl (whose measured phonon we took from memory), and holes, edges of d or f bands and compounds of Pb, Bi or Po weren't tested."}, "notes": ["Masses are in electron masses, at the polar phonons' energy from each band edge, and α is the Fröhlich coupling. The model leaves out short-range forces, which can trap a carrier whatever its α.", "Here k is in the reciprocal vectors of the cell that is given.", "The remaining notes are on the crystal's structure and ground state.", "The gap in r²SCAN is typically 20 to 30% too narrow, by our tests."], "structure": {"cell": {"a": 7.693, "c": 4.83}, "sites": [["Li", "4e", 0.1109, 0.6109, 0.1854], ["Li", "8f", 0.0827, 0.136, 0.2036], ["Si", "4e", 0.3558, 0.8558, 0.3212], ["O", "2c", 0, 0.5, 0.8157], ["O", "4e", 0.3692, 0.8692, 0.656], ["O", "8f", 0.0985, 0.1635, 0.7897]], "relaxed_in": "r²SCAN", "starting_structure": "a measured one from the Crystallography Open Database"}, "values": {"electron_frohlich_coupling": 2.78, "electron_polaron_binding_meV": 233, "electron_polaron_mass_m_e": 1.2, "hole_frohlich_coupling": null, "hole_polaron_binding_meV": null, "hole_polaron_mass_m_e": null, "mean_longitudinal_polar_phonon_meV": 81}, "ground_state": {"method": "r²SCAN", "program": "dft", "energy_above_hull_meV_per_atom": 16, "magnetic_order": "none"}, "notes_on_the_results": {"notes": ["ε∞ is 2.56 and ε₀ is 7.64, and 1/ε∞ − 1/ε₀, as a mean over directions, is 0.259. The longitudinal polar modes that screen most lie between 47 and 132 meV.", "Electrons, at Γ: the conductivity mass is 0.65, and α uses ⟨√m⟩² = 0.65. Summed over the polar modes, α is 2.78, and with a mean phonon of 81 meV the length √(ħ/2mω) is 8.5 Å. The polaron is bound by 233 meV, and its mass is 1.2.", "Holes, at A: the conductivity mass is 6.7, and α uses ⟨√m⟩² = 7.7, over 2 bands. Summed over the polar modes, α is 9.57, and with a mean phonon of 81 meV the length √(ħ/2mω) is 2.5 Å. The polaron is bound by 1010 meV, and its mass is 1100. With the band's anisotropy, the coupling is taken to add to the polaron's mass as α = 10.83 would in a round band. The bands' mixing, which is left out, would make the polaron heavier. By direction and band, the masses run from about 3.8 to 18 or more, so one mass stands for them only roughly. The polaron's binding and mass are unsure, since so strongly coupled a carrier may well trap itself and hop, which a large polaron's model doesn't describe. None of these numbers for the holes counts as a value, since in r²SCAN another valley at a point near k = (0.02, 0.01, 0.36), or a flat stretch of the band, lies within 0.05 eV of their edge, and the model leaves that out."]}, "run_times": {"this_property": ["r²SCAN DFPT Γ-point phonons, permittivity and Born charges with their ground state (30 atoms, 45 k-points, further k-points of its own for the field's response): 2.9 min on 4 vCPUs (Intel Xeon 6975P-C).", "r²SCAN single point with band energies, 2 runs (30 atoms, 45 k-points, bands at 49 k-points): 13 s each on 16 vCPUs (AMD EPYC).", "r²SCAN single point with band energies, 2 runs (30 atoms, 45 k-points, bands at 11 k-points): 12 to 13 s each on 4 vCPUs (AMD EPYC).", "Together these used 20 vCPU-minutes."]}}